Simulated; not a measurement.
{"formula": "MnVTe4", "space_group": "P2/m", "property": "plasma frequency and Fermi velocity", "method": {"name": "r²SCAN+rVV10", "program": "The DFT code and BoltzTraP2 26.3.1", "known_error": "In our tests on 28 metals, its plasma frequencies missed the measured ones by 13% in the median and were mostly too high, most of all in the magnets Fe and FeSn, at 1.7 and 2.6 times the measured."}, "notes": ["BoltzTraP2 interpolated the bands from 360 irreducible k-points. The sums over the Fermi surface are at 300 K, without spin–orbit coupling. The plasma frequency is Drude's, unscreened. All electrons are taken to have one mean free path λ, which isn't calculated. Correlations that make electrons heavier are left out.", "These are the figures of the magnetic order that is given, and can change much with that order.", "The remaining notes are on the crystal's structure and ground state.", "r²SCAN+rVV10 can give a metal moments that are too large, or that the real one lacks, and can choose the wrong order."], "structure": {"cell": {"a": 6.236, "b": 3.75, "c": 6.739, "beta": 91.16}, "sites": [["Mn", "1a", 0, 0, 0], ["V", "1f", 0, 0.5, 0.5], ["Te", "2m", 0.2564, 0, 0.3348], ["Te", "2n", 0.2478, 0.5, 0.8369]], "relaxed_in": "r²SCAN+rVV10", "starting_structure": "a calculated one from the Alexandria database"}, "values": {"plasma_frequency_eV": 2.84, "rms_fermi_velocity_1e5_m_per_s": 4.62, "resistivity_times_mean_free_path_1e-16_ohm_m2": 31.5, "lowest_plasma_frequency_eV": 2.37, "highest_plasma_frequency_eV": 3.08, "resistivity_times_mean_free_path_along_best_axis_1e-16_ohm_m2": 26.2, "resistivity_times_mean_free_path_along_worst_axis_1e-16_ohm_m2": 44.1, "spin_polarisation_of_current_percent": -20}, "ground_state": {"method": "r²SCAN+rVV10", "program": "dft", "energy_above_hull_meV_per_atom": 40, "magnetic_order": "ferromagnetic"}, "notes_on_the_results": {"notes": ["The plasma frequency is 3.08 eV along b, 3.01 along c and 2.37 along a, with a root mean square of 2.84.", "The resistivity times λ is 26.2 × 10⁻¹⁶ Ω m² along b, 29.1 at 3° from c and 44.1 at 3° from the normal to the bc plane, with a harmonic mean of 31.5.", "The mean plasma frequency is 1.79 eV for the majority spin and 2.20 eV for the minority spin, which add in squares. In these sums the two spins have 0.27 and 0.10 states per eV and atom, with root-mean-square velocities of 3.43 and 6.82 × 10⁵ m/s. With one relaxation time, the current's spin polarisation is 20%, in favour of the minority spin."]}, "run_times": {"this_property": ["r²SCAN+rVV10 single point with band energies, 3 runs (6 atoms, 560 k-points, spin-polarised): from 18 s (bands at 130 k-points) to 25 s (bands at 320 k-points) on 16 vCPUs (AMD EPYC), summing to 68 s.", "BoltzTraP2, band interpolation and Boltzmann transport, 2 runs (6 atoms, 9 bands): 7 s (130 irreducible k-points) and 8 s (360 irreducible k-points) on 4 vCPUs (AMD EPYC).", "Together these used 19 vCPU-minutes."]}}